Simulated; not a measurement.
{"material": "Fd-3m YPt₂(111) on P6₃/mmc Tl(0001)", "family": "joints between two conductors", "design": {"substrate": "Tl", "film": "YPt2", "fit": 1}, "method": "One abrupt interface between two stoichiometric slabs in vacuum, at 0 K, with the film strained to the substrate. Indices are on the axes of each space group's standard setting. Each crystal was relaxed beforehand in r²SCAN+rVV10 in VASP. The learned potential PET-MAD ranked its faces and endings, and with D3 chose the arrangement, and but for magnetic metals and some other magnets set the film's thinning and inner displacements and each slab's far face, which DFT holds as they are. r²SCAN+rVV10 in our DFT code (PAW, 480 eV, dipole correction) relaxed up to 6 Å on each side of the interface, and the same atoms of each slab alone, for up to three pairs of endings. The values are those of the pair with the highest work of separation less the cost of its two cuts, which is the potential's less what the bare slabs gain in DFT.", "check_against_measurements": {"summary": "The works were compared with published values for 30 pairs. The 6 pairs of solid elements, whose values rest on estimated surface energies, were 0.27 J/m² off (root mean square), but the 24 of a metal on a carbide, nitride or boride, mostly measured as liquid drops and then raised by 28% (the median by which the solid metals' calculated surface energies exceed their liquids' measured surface tensions), were 1.3 J/m² too high on average, and their differences hardly beat predicting none (1.15 against 1.26 J/m²). The work functions of 41 faces, nearly all of elements, were 0.31 eV off, and 0.11 eV too low on average. Works between other compounds, and the distance, are unchecked. About a fifth of the library was added after this comparison: most of its magnets, ordered alloys and semimetals, every crystal of over 24 atoms, and those with Pr, Nd or a noble gas.", "properties": {"work of separation": {"bar": "missed, with an error in a change of 1.18 J/m², against a bar of 0.45 and 1.44 for predicting no change", "least_change_taken_as_resolved": "1.45 J/m²"}, "contact potential": {"bar": "missed, with an error in a change of 0.41 eV, against a bar of 0.30 and 0.82 for predicting no change", "least_change_taken_as_resolved": "0.45 eV"}}}, "warnings": ["Nothing tests how far the two crystals would react in time, or whether this interface could be grown. Other faces, endings or oxygen contents can give very different values."], "substrate": {"formula": "Tl", "space_group": "P6_3/mmc", "lattice_lengths_A": [3.499, 3.499, 5.533], "face": "(0001)", "cells_in_the_ending": 1, "outer_planes_before_relaxing": "Tl, Tl at 2.8 Å", "bare_work_function_eV": 3.67}, "film": {"formula": "YPt2", "space_group": "Fd-3m", "lattice_lengths_A": [7.633, 7.633, 7.633], "face": "(111)", "cells_in_the_ending": 1, "outer_planes_before_relaxing": "Pt₃, Y at 1.7 Å, Pt at 2.2 Å, Y at 2.8 Å", "on_the_relaxed_bare_face": "each element's outermost atom lies at a depth of 0.0 Å for Pt and 1.2 Å for Y", "note": "The lattice lengths are the unstrained crystal's, and the bare levels the strained film's.", "bare_work_function_eV": 4.95}, "fit": "3 cells of YPt₂(111) on 7 of Tl(0001), with [1-21] along [5-4-10], in 74.2 Å² and 89 atoms; the film is strained by −1.0% and −1.0% in the plane and +0.9% along its normal", "values": {"work_of_separation_J_per_m2": 1.93, "shortest_distance_across_A": 2.77, "contact_potential_eV": 1.28}, "standard_errors": {}, "definitions": {"work_of_separation_J_per_m2": "The energy to part the interface into two relaxed slabs, with the film still strained.", "shortest_distance_across_A": "The shortest distance between an atom of the substrate and one of the film.", "contact_potential_eV": "The film's work function less the substrate's, on the bare faces that join."}, "search": ["the learned potential PET-MAD, with D3's dispersion, relaxed 48 placings of 3 pairs of endings, and has a work of separation of 2.03 J/m² for this one", "Tl ends, before relaxing and in one cell of its face, in Tl, Tl at 2.8 Å", "YPt₂ ends, before relaxing and in one cell of its face, in Pt₃, Y at 1.7 Å, Pt at 2.2 Å, Y at 2.8 Å"], "other_endings": ["in the same DFT with YPt₂ ending in Y, Pt at 0.6 Å, Y at 1.1 Å, Pt₃ at 2.8 Å, which ranks 0.14 J/m² behind: contact potential +0.14 eV and work of separation 1.81 J/m², with a bare work function of 3.80 eV for YPt₂ and Pt–Tl nearest across (its joined cell's furthest atom, of Tl, moved 1.30 Å; less sure, for a rearranged joined cell)", "in the same DFT with YPt₂ ending in Y, Pt₃ at 1.7 Å, which ranks 0.25 J/m² behind: contact potential −1.03 eV and work of separation 1.71 J/m², with a bare work function of 2.64 eV for YPt₂ and Pt–Tl nearest across (its joined cell's furthest atom, of Tl, moved 1.50 Å; less sure, for a rearranged joined cell and a slab that may have changed form)"], "bonding": "shortest distance across 2.77 Å (Pt–Tl, the film's atom first); contacts within 1.17 times their covalent radii and 0.7 Å of both atoms' shortest: Pt–Tl 20.2 per nm² at 2.77–3.26 Å, Y–Tl 1.3 per nm² at 3.35 Å", "structure": {"cell_A": [[-1.749, 9.09, 0.0], [-6.998, -6.06, 0.0], [0.0, 0.0, 38.4]], "symbols": "Tl Tl Tl Tl Tl Tl Tl Tl Tl Tl Tl Tl Tl Tl Tl Tl Tl Tl Tl Tl Tl Tl Tl Tl Tl Tl Tl Tl Tl Tl Tl Tl Tl Tl Tl Y Pt Y Pt Pt Pt Y Pt Y Pt Pt Pt Y Pt Y Pt Pt Pt Y Pt Y Pt Pt Pt Y Pt Y Pt Pt Pt Y Pt Y Pt Pt Pt Y Pt Y Pt Pt Pt Y Pt Y Pt Pt Pt Y Pt Y Pt Pt Pt", "substrate_atoms": 35, "positions_from_the_learned_potential_A": [[-3.5, -2.02, 6.66], [-5.25, -1.01, 9.47], [-3.5, -2.02, 12.23], [-5.27, -0.99, 15.18], [-3.64, -1.93, 18.38], [-5.25, 1.01, 6.66], [-7.0, 2.02, 9.47], [-5.25, 1.01, 12.23], [-7.06, 2.07, 14.99], [-5.37, 1.17, 17.77], [-1.75, 1.01, 6.66], [-3.5, 2.02, 9.47], [-1.75, 1.01, 12.23], [-3.57, 2.09, 15.01], [-1.85, 1.14, 17.79], [-3.5, 4.04, 6.66], [-5.25, 5.05, 9.47], [-3.5, 4.04, 12.23], [-5.32, 5.15, 15.16], [-3.58, 4.1, 17.81], [-7.0, 4.04, 6.66], [-7.0, -4.04, 9.47], [-7.0, 4.04, 12.23], [-7.07, -4.0, 15.01], [-7.16, 4.08, 17.8], [-7.0, -2.02, 6.66], [-1.75, 5.05, 9.47], [-7.0, -2.02, 12.23], [-1.8, 5.11, 15.0], [-7.17, -1.9, 17.79], [-1.75, 7.07, 6.66], [-1.75, -1.01, 9.47], [-1.75, 7.07, 12.23], [-1.87, -0.98, 15.15], [-1.83, 7.17, 17.78], [-3.66, -1.84, 31.74], [-4.82, 4.22, 31.35], [-2.49, 6.24, 30.56], [-5.98, 3.21, 29.05], [-3.37, 3.72, 29.05], [-5.12, 5.73, 29.06], [-2.5, 6.24, 27.32], [-3.66, -1.84, 26.84], [-4.83, 4.22, 26.28], [-8.32, 1.21, 24.66], [-3.95, 6.74, 24.62], [-2.18, 4.73, 24.66], [-4.81, 4.16, 22.97], [-2.42, 6.23, 22.46], [-3.66, -1.84, 21.76], [-3.69, 5.24, 20.35], [-8.03, -0.34, 20.17], [-2.83, 7.77, 20.32], [-7.16, 2.2, 31.74], [-6.56, -0.83, 31.35], [-4.24, 1.19, 30.56], [-7.73, -1.84, 29.05], [-5.12, -1.33, 29.05], [-6.87, 0.68, 29.06], [-4.24, 1.19, 27.32], [-7.16, 2.2, 26.84], [-6.58, -0.83, 26.28], [-3.07, 2.22, 24.64], [-5.7, 1.69, 24.68], [-3.93, -0.32, 24.62], [-6.62, -0.82, 22.97], [-4.29, 1.25, 22.47], [-7.16, 2.19, 21.42], [-5.41, 0.13, 20.34], [-2.79, 0.65, 20.36], [-4.54, 2.71, 20.18], [-1.91, 3.21, 31.74], [-1.32, 0.18, 31.35], [-5.99, -3.86, 30.56], [-2.48, -0.83, 29.05], [-8.61, 2.71, 29.05], [-1.62, 1.69, 29.06], [-5.99, -3.86, 27.32], [-1.91, 3.21, 26.84], [-1.33, 0.18, 26.28], [-4.83, -2.83, 24.61], [-7.45, -3.36, 24.66], [-7.42, 3.72, 24.68], [-1.29, 0.22, 22.97], [-6.03, -3.93, 22.47], [-1.92, 3.21, 21.44], [-7.16, -4.88, 20.19], [-6.25, 4.75, 20.33], [-6.26, -2.34, 20.37]], "relaxed_positions_A": [[-3.5, -2.02, 6.66], [-5.25, -1.01, 9.47], [-3.5, -2.02, 12.23], [-5.17, -0.91, 15.21], [-3.68, -1.98, 18.39], [-5.25, 1.01, 6.66], [-7.0, 2.02, 9.47], [-5.25, 1.01, 12.23], [-6.93, 2.15, 14.97], [-5.41, 1.15, 17.81], [-1.75, 1.01, 6.66], [-3.5, 2.02, 9.47], [-1.75, 1.01, 12.23], [-3.48, 2.17, 15.0], [-1.85, 1.03, 17.76], [-3.5, 4.04, 6.66], [-5.25, 5.05, 9.47], [-3.5, 4.04, 12.23], [-5.22, 5.26, 15.15], [-3.64, 4.03, 17.79], [-7.0, 4.04, 6.66], [-7.0, -4.04, 9.47], [-7.0, 4.04, 12.23], [-6.97, -3.91, 15.0], [-7.21, 4.06, 17.79], [-7.0, -2.02, 6.66], [-1.75, 5.05, 9.47], [-7.0, -2.02, 12.23], [-1.7, 5.18, 14.99], [-7.26, -1.98, 17.8], [-1.75, 7.07, 6.66], [-1.75, -1.01, 9.47], [-1.75, 7.07, 12.23], [-1.74, -0.9, 15.09], [-1.83, 7.09, 17.79], [-3.64, -1.86, 31.75], [-4.8, 4.2, 31.36], [-2.47, 6.22, 30.57], [-5.97, 3.19, 29.06], [-3.35, 3.7, 29.06], [-5.1, 5.71, 29.07], [-2.48, 6.22, 27.34], [-3.64, -1.86, 26.85], [-4.81, 4.2, 26.29], [-8.34, 1.2, 24.66], [-3.96, 6.7, 24.61], [-2.17, 4.71, 24.67], [-4.82, 4.16, 22.96], [-2.43, 6.19, 22.45], [-3.65, -1.86, 21.73], [-3.68, 5.22, 20.32], [-8.03, -0.36, 20.19], [-2.83, 7.75, 20.33], [-7.14, 2.18, 31.75], [-6.55, -0.85, 31.36], [-4.22, 1.17, 30.57], [-7.71, -1.86, 29.06], [-5.1, -1.35, 29.06], [-6.85, 0.66, 29.07], [-4.23, 1.17, 27.34], [-7.14, 2.18, 26.85], [-6.56, -0.85, 26.29], [-3.09, 2.2, 24.68], [-5.71, 1.65, 24.67], [-3.92, -0.34, 24.61], [-6.62, -0.83, 22.97], [-4.25, 1.26, 22.47], [-7.17, 2.18, 21.43], [-5.41, 0.11, 20.37], [-2.79, 0.63, 20.34], [-4.55, 2.68, 20.19], [-1.89, 3.19, 31.75], [-1.3, 0.16, 31.36], [-5.97, -3.88, 30.57], [-2.47, -0.85, 29.06], [-8.6, 2.69, 29.06], [-1.6, 1.67, 29.07], [-5.98, -3.88, 27.34], [-1.89, 3.19, 26.85], [-1.31, 0.16, 26.29], [-4.85, -2.84, 24.62], [-7.46, -3.4, 24.65], [-7.41, 3.7, 24.68], [-1.29, 0.19, 22.96], [-6.02, -3.94, 22.46], [-1.91, 3.19, 21.44], [-7.17, -4.89, 20.19], [-6.25, 4.72, 20.32], [-6.25, -2.36, 20.35]], "largest_force_eV_per_A": 0.021}, "run_times": ["structure search with the learned potential PET-MAD and D3 (89 atoms): 185 s on 16 vCPUs (AMD EPYC).", "r²SCAN+rVV10 relaxation of a slab in our DFT code, 7 runs (35 to 89 atoms): 57 to 194 s each on 16 vCPUs (Intel Xeon).", "r²SCAN+rVV10 single point of a slab in our DFT code, 7 runs (35 to 89 atoms): 36 to 432 s each on 16 vCPUs (Intel Xeon)."]}